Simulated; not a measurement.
{"formula": "La3CoRu", "space_group": "P2_1/m", "property": "altermagnetism and spin splitting", "method": {"name": "r²SCAN", "program": "dft", "known_error": "Its classing of a given order agreed with a second analysis for all 137 antiferromagnets in our tests, so it is as sure as the calculated order and structure."}, "notes": ["These values belong to the calculated collinear order, which may well not be the real one, and another order would have others.", "The remaining notes are on the crystal's structure and ground state.", "r²SCAN puts the magnetic metals Cr, Fe and Co too low in energy beside many of their compounds, so one that has been made can seem unstable, most of all where that element is among its competing phases.", "r²SCAN can give a metal moments that are too large, or that the real one lacks, and can choose the wrong order."], "caution": "The crystal's structure or ground state is in some doubt; see the notes after the results.", "structure": {"cell": {"a": 7.151, "b": 4.659, "c": 8.401, "beta": 114.73}, "sites": [["La", "2e", 0.0407, 0.25, 0.3591], ["La", "2e", 0.3035, 0.25, 0.9517], ["La", "2e", 0.594, 0.25, 0.6873], ["Co", "2e", 0.9876, 0.25, -0.0121], ["Ru", "2e", 0.6935, 0.25, 0.3613]], "relaxed_in": "r²SCAN", "starting_structure": "a calculated one from the Alexandria database"}, "values": {"is_altermagnet": false, "largest_spin_moment_within_a_sphere_μB": 1.15}, "ground_state": {"method": "r²SCAN", "program": "dft", "energy_above_hull_meV_per_atom": 82, "magnetic_order": "antiferromagnetic", "kind_of_order_is_decided_in_this_method": false}, "notes_on_the_results": {"notes": ["In the calculated order, spins are parallel out to 6.99 Å, and opposed in all of the Co–Co pairs at 7.15 Å and in all at 7.44 Å. The real crystal's pattern can be another.", "It isn't an altermagnet, since a translation takes one spin's atoms to the other's, which makes the two spins' bands the same at every k-point. None of the orders that were searched is one.", "The remaining notes are on the crystal's structure and ground state.", "The magnetic order is undecided, since the lowest states are too close to rank with confidence."]}}